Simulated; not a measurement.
{"formula": "Y4PtAl", "space_group": "F-43m", "property": "optical response and colour of a metal", "method": {"name": "r²SCAN", "program": "dft", "known_error": "In our tests on 21 metals, its reflectance near 633 nm missed the measured one by 4 percentage points in the median, but by 19 to 28 in copper, TiN and AuAl₂, and in an earlier test by 38 in VN."}, "notes": ["The spectrum is that of independent particles, without local fields or spin–orbit coupling. The free electrons' damping isn't calculated, but taken as 0.1 eV. The transitions between bands are smeared by 0.1 eV, and their lifetimes, which would smooth peaks and dips, are left out.", "A reflectance is a flat surface's at normal incidence, and the colour is that of its mirror reflection in daylight. They and ε are means over polarisations. The film is free-standing and has that mean ε, and the sunlight is AM1.5G. The sphere is far smaller than the wavelength, and a value for a range is a mean over photon energy. The dip is the lowest clear local minimum from 390 to 750 nm, and its place is only rough.", "The lowest plasmon is taken as the first energy at which ε₁ rises through zero with an ε₂ under 2, or under 5 if that zero is sharp. The strongest peak of energy loss can lie far higher. Over 8 eV ε₁ often grazes zero, so the plasmon can be many eV wide, and another zero could have counted. Its energy hasn't been tested against measurement."], "structure": {"cell": {"a": 13.62}, "sites": [["Y", "16e", 0.1035, 0.1035, 0.1035], ["Y", "24f", 0.3129, 0, 0], ["Y", "24g", 0.557, 0.25, 0.25], ["Pt", "16e", 0.893, 0.893, 0.893], ["Al", "16e", 0.3279, 0.3279, 0.3279]], "relaxed_in": "r²SCAN", "starting_structure": "a calculated one from the Alexandria database"}, "values": {"unscreened_plasma_energy_of_free_electrons_eV": 1.64, "lowest_plasmon_eV": 12.82, "interband_onset_eV": null, "reflectance_percent": {"450 nm": 57, "550 nm": 56, "633 nm": 51, "650 nm": 50}, "permittivity_at_633_nm": {"ε1": 2.3, "ε2": 19}, "dip_in_reflectance": {"wavelength_nm": 670, "reflectance_percent": 50}, "interband_ε2": {"0.5 eV": 62, "0.75 eV": 36, "1 eV": 35, "1.25 eV": 29, "1.5 eV": 24, "2 eV": 20, "3 eV": 9.1, "5 eV": 8.2}, "colour_CIELAB": {"L*": 79, "a*": -4, "b*": -1, "C*": 4}, "sunlight_absorbed_by_an_opaque_piece_percent": 43, "daylight_through_a_10_nm_film_percent": 23, "absorption_of_a_small_sphere_in_water_um2_per_um3": {"400 to 700 nm": 19, "700 to 1350 nm": 5.7}, "mean_interband_ε2_from_800_to_2500_nm": 34}, "ground_state": {"method": "r²SCAN", "program": "dft", "energy_above_hull_meV_per_atom": 0, "magnetic_order": "none"}, "notes_on_the_results": {"notes": ["The mean ε₁ first rises through zero at 0.78 eV, but with an ε₂ of 35 that is too damped to count as a plasmon. The lowest zero that is sharp, or has little loss, is the plasmon at 12.82 eV.", "The mean ε₂ of the transitions between bands is already over 1 at 0.3 eV, the lowest energy that is looked at, so no onset is given. A clear window, in which it stays under 1 just above the plasmon, is looked for only where the plasmon lies under 5 eV.", "The absorption of a small sphere of it in water has no strong, clear peak between 0.5 and 5 eV, but rises to 64 μm² per μm³ by 5 eV. The sphere's plasmon needs ε₁ near −3.5 and a small ε₂."]}, "run_times": {"this_property": ["r²SCAN single point with independent-particle optics (24 atoms, 5×5×5 k-mesh, 273 empty bands, k·p interpolation between the k-points): 15 min on 16 vCPUs (AMD EPYC)."]}}